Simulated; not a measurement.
{"material": "amorphous Si₆₃Y₃₇ oxide", "family": "silicate glasses and oxynitrides", "design": {"base": "Si", "second": "Y", "second_percent": 37, "third": null, "third_percent": 0, "fourth": null, "fourth_percent": 0, "nitrogen": 0}, "nominal_atomic_percent": {"O": 64.48, "Si": 22.38, "Y": 13.14}, "method": "The learned potential PET-MAD-S 1.6 cooled 6 melts of about 101 atoms (starting temperature 3700 to 4200 K) at 80 to 93 K/ps, with its pressure corrected to DFT's, to 45% of their starting temperature, and then to 300 K in a few ps. r²SCAN+rVV10 then relaxed each glass's atoms and volume at 0 K. Springs kept the hot anions from pairing. So fast a quench leaves more disorder than a real glass has, and the composition may really crystallise or unmix. VASP then calculated the cells in r²SCAN+rVV10 at one k-point, without spin. A cell counts as relaxed if no force is over 0.15 eV/Å. A learned potential proposes how the ions follow a strain or a field, and directions in which it slides are pinned. That can leave one cell's modulus a fifth too high. The moduli are Voigt's averages, an upper bound. Neighbours are counted within 1.32 times the cation's usual distance to its three nearest anions, and their means are over the cations. The mean bond length averages each kind of bond's median. The formation energy is from the elements' crystals and molecules, whose runs had their own cutoff and k-meshes, with no correction. The electrons' responses are plain r²SCAN's. The spectrum is of independent electrons on a finer mesh, with the empty bands raised by HSE06's shift. Tauc's line is fitted where α is 30,000 to 200,000 per cm, and no gap is given where it ends well below the cells' lowest transitions. The index is at 633 nm, from ε∞ in a finite field, with that spectrum's dispersion.", "check_against_measurements": {"summary": "Against measurements on dense films and bulk glasses of oxides and oxynitrides, this method's mean error, and its root-mean-square error in a change, were: density 1% low and 5% (45 cases); Young's modulus 18% low and 21% (29 cases); index 1% high and 3% (34 cases); dielectric constant κ 3% low and 37% (76 cases); Tauc gap 13% low and 23% (31 cases, and 1 with no value). Over amorphous materials of all sorts, they were 1% high and 2% for 50 bond lengths, and 1% high and 13% for 53 coordination numbers. No formation energy or thermal conductivity was compared.", "properties": {"density": {"bar": "met", "least_change_taken_as_resolved": "12%"}, "Young's modulus": {"bar": "missed, with an error in a change of 21% (23% among films), against a bar of 11% and 64% for predicting no change", "least_change_taken_as_resolved": "26%"}, "refractive index": {"bar": "missed, with an error in a change of 4.1% among films, against a bar of 3.5% and 19% for predicting no change", "least_change_taken_as_resolved": "7%"}, "dielectric constant κ": {"bar": "missed, with an error in a change of 37% (45% among films), against a bar of 15% and 90% for predicting no change", "least_change_taken_as_resolved": "57%"}, "Tauc gap": {"bar": "missed, with an error in a change of 23%, against a bar of 9% and 39% for predicting no change", "least_change_taken_as_resolved": "26%"}, "mean bond length": {"bar": "missed, with an error in a change of 2.7% among films, against a bar of 2% and 22% for predicting no change", "least_change_taken_as_resolved": "4%"}, "mean coordination number": {"bar": "missed, with an error in a change of 13% (15% among films), against a bar of 10% and 69% for predicting no change", "least_change_taken_as_resolved": "17%"}}}, "density_g_per_cm3": {"mean": 3.448, "standard_error": 0.044, "cells": 6}, "youngs_modulus_gpa": {"mean": 77.86, "standard_error": 3.777, "cells": 5}, "refractive_index": {"mean": 1.667, "standard_error": 0.007, "cells": 4}, "static_dielectric_constant": {"mean": 8.426, "standard_error": 0.203, "cells": 4}, "tauc_gap_ev": {"mean": 6.465, "standard_error": 0.066, "cells": 4}, "mean_coordination": {"mean": 4.907, "standard_error": 0.05, "cells": 6}, "mean_bond_length_angstrom": {"mean": 1.962, "standard_error": 0.01, "cells": 6}, "formation_energy_ev_per_atom": {"mean": -3.289, "standard_error": 0.007, "cells": 6}, "reuss_lower_bound_on_youngs_modulus_gpa": 59.49, "neighbours": {"O": {"Si": {"number": 1.392, "median_distance_angstrom": 1.63}, "Y": {"number": 1.313, "median_distance_angstrom": 2.314}}, "Si": {"O": {"number": 4.022, "median_distance_angstrom": 1.63}}, "Y": {"O": {"number": 6.4, "median_distance_angstrom": 2.314}}}, "spectrum": {"note": "Near and below the gap it includes the defect states that so fast a quench leaves.", "photon_energy_ev": [5.5, 6.0, 6.5, 7.0, 7.5, 8.0, 8.5, 9.0, 9.5], "epsilon_2": [0.0, 0.005, 0.041, 0.168, 0.519, 1.038, 1.697, 2.184, 2.452]}, "notes_on_the_results": {"remarks": ["Cell 4 gave no elastic constants. They came out unstable, which this method's noise can cause.", "HSE06's highest filled and lowest empty levels at Γ, which may be a defect's, lie 5.99, 5.69, 6.03, 5.92 eV apart in the cells. It puts the six levels on each side of the gap 1.18 eV further apart, on average, than r²SCAN does.", "Tauc's line is fitted to the cells' mean r²SCAN spectrum of independent electrons, raised by that much, where α is 30,000 to 200,000 cm⁻¹. α first reaches 10,000 cm⁻¹ at 6.65 eV and 100,000 cm⁻¹ at 7.55 eV.", "The cells' own indices are 1.685, 1.662, 1.668, 1.654, and those cells' mean density is 3.389 g/cm³."]}, "run_times": ["melt and quench on the learned potential PET-MAD-S 1.6 (with VASP's single points, to correct its pressure), 6 runs (96 to 104 atoms): 5,417 to 8,078 s each on 4 vCPUs (AMD EPYC).", "r²SCAN+rVV10 relaxation in VASP, 6 runs (96 to 104 atoms): 307 to 616 s each on 16 vCPUs (AMD EPYC, Intel Xeon).", "r²SCAN response to a field in VASP, 4 runs (96 to 104 atoms): 1,522 to 2,484 s each on 16 vCPUs (AMD EPYC).", "r²SCAN+rVV10 force constants in VASP, 4 runs (96 to 104 atoms): 418 to 834 s each on 16 vCPUs (AMD EPYC, Intel Xeon).", "r²SCAN+rVV10 elastic constants in VASP, 5 runs (96 to 104 atoms): 689 to 1,669 s each on 16 vCPUs (AMD EPYC, Intel Xeon).", "HSE06 levels in VASP, 4 runs (96 to 104 atoms): 216 to 337 s each on 16 vCPUs (AMD EPYC, Intel Xeon).", "r²SCAN optical spectrum in VASP, 4 runs (96 to 104 atoms): 516 to 811 s each on 16 vCPUs (AMD EPYC, Intel Xeon).", "r²SCAN+rVV10 elastic constants in VASP, with no result: 712 s on 16 vCPUs (AMD EPYC)."]}